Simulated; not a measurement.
{"formula": "Ac2MgRuO6", "space_group": "Fm-3m", "property": "magnetic ground state among collinear orders", "method": {"name": "r²SCAN", "program": "dft", "known_error": "On insulators without a U in our tests, it told rightly whether a magnet has a net moment or is an antiferromagnet in 124 of 135, missed measured ordered moments by 0.4 μB on average, and gave an order to 9 of 22 that really have none."}, "notes": ["The moments are spins alone, and a site's is that within a sphere whose radius is about 0.4 of its atom's shortest bond. That holds only a third to three quarters of a 4d or 5d ion's spin.", "The values with spin–orbit coupling rest on a further run, with no atom moved and the spins started along c. All the others leave it out.", "The magnetic orders were compared without spin–orbit coupling, which is strong on Ru, and can change which is lowest."], "caution": "Some of these results are doubtful; see the notes after them.", "values": {"magnetic_order": "ferromagnetic", "kind_of_order_is_decided_in_this_method": true, "net_moment_μB_per_formula_unit": 2.0, "magnetisation_T": 0.18, "site_moments_μB": {"Ru": 1.12, "O": 0.07}, "with_spin_orbit": {"sizes_of_spin_moments_μB": {"Ru": 1.11}, "net_spin_moment_μB_per_formula_unit": 1.99}, "without_it_on_the_same_k_points": {"sizes_of_spin_moments_μB": {"Ru": 1.12}, "net_spin_moment_μB_per_formula_unit": 2.0}, "list_of_orders_from_another_structure_or_filling": [{"order": "parallel spins", "energy_meV_per_magnetic_atom": 0}, {"order": "spins opposed in 1/3 of the Ru–Ru pairs at 5.61 Å", "energy_meV_per_magnetic_atom": 7.9}, {"order": "spins opposed in all of the Ru–Ru pairs at 5.61 Å", "energy_meV_per_magnetic_atom": 15.2}, {"order": "spins opposed in 2/3 of the Ru–Ru pairs at 5.61 Å", "energy_meV_per_magnetic_atom": 15.5}]}, "structure": {"cell": {"a": 7.978}, "sites": [["Mg", "4a", 0, 0, 0], ["Ac", "8c", 0.25, 0.25, 0.25], ["Ru", "4b", 0.5, 0.5, 0.5], ["O", "24e", 0.2522, 0, 0]], "relaxed_in": "r²SCAN", "starting_structure": "a calculated one from the Alexandria database"}, "ground_state": {"method": "r²SCAN", "program": "dft", "energy_above_hull_meV_per_atom": 0}, "notes_on_the_results": {"notes": ["By their coarse meshes of k-points, the list's energies can be several meV off.", "The runs in the list of orders had another structure, spin state or filling of the orbitals than the ground state, so their energies don't measure the coupling of its spins.", "This is the lowest state found from 13 collinear starts. The list's distances and energies, per Ru, are from rougher runs with fewer k-points, on one structure close to the final one. With the two compared states relaxed and with the full k-points, the best other state (spins opposed in 2/3 of the pairs at 5.61 Å) lies 7.4 meV per Ru higher.", "Parallel spins gain 47 meV per Ru on leaving the crystal's symmetry, under which the electrons share a degenerate level's orbitals equally. That comes from filling some of those orbitals rather than others, together with the distortion, and mostly from the filling if the atoms hardly move.", "A distortion to a lower symmetry strains the crystal by up to 1.1% and shifts atoms by up to 0.02 Å, which is averaged out in the structure that is given.", "Without a U, the gap in r²SCAN of a compound with moments on an open d shell can be several times too narrow."]}}